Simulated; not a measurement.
{"formula": "GeSi7", "space_group": "P-43m", "property": "surface energy and band edges", "of": {"face": "(1 1 1)", "terminations": ["4 Si, with GeSi3 at 0.79 Å beneath it as cut", "GeSi3, with 4 Si at 0.79 Å beneath it as cut"]}, "method": {"name": "r²SCAN on a slab, with HSE06 for the band edges that are marked so", "program": "dft", "known_error": "In our tests on ten faces, ionisation energies were on average 0.4 eV off in HSE06 and 0.8 in r²SCAN, and up to 1.1 and 1.7 too low (MgO), and seven faces' affinities 0.3 and 0.4 eV off on average, and up to 0.9 and 1.2; the surface energy is untested."}, "notes": ["The band edges given are the crystal's own.", "Broken Ge–Si and Si–Si bonds may be left dangling, and a face that rebonds can have a far lower energy and other band edges.", "The surface stress is rough: in our test on one face of a metal, it went from 0.8 to 1.9 N/m with the mesh and the thickness.", "The cut breaks 5.8 Si–Si (2.36 Å) and 1.9 Ge–Si (2.39 Å) bonds per nm², for the two new faces together.", "The slab's two sides differ, so its energy and stress are their means, and any pair of numbers is in the order of the terminations.", "The slab is bare and stoichiometric. A learned potential (PET-OMat) chose its cut and starting positions, from which r²SCAN relaxed it, with its middle held. A reconstruction may have been missed."], "caution": "Some of these results are doubtful; see the notes after them.", "values": {"mean_surface_energy_J_per_m2": 1.63, "ionisation_energy_eV": [5.05, 4.95], "electron_affinity_eV": [4.46, 4.36], "ionisation_energy_hse06_eV": [5.21, 5.09], "electron_affinity_hse06_eV": [4.25, 4.13], "work_function_eV": [4.73, 4.62], "mean_tensile_surface_stress_averaged_over_directions_N_per_m": 0.0, "outer_atoms_move_out_from_slab_middle_A": [{"Si": {"least": -0.38, "greatest": 0.43}}, {"Ge": 0.52, "Si": -0.41}]}, "structure": {"cell": {"a": 5.469}, "sites": [["Ge", "1a", 0, 0, 0], ["Si", "3c", 0, 0.5, 0.5], ["Si", "4e", 0.2525, 0.2525, 0.2525]], "relaxed_in": "r²SCAN", "starting_structure": "a calculated one from the Materials Project", "slab": {"atoms": 48, "thickness_A": 18.9, "surface_cell": {"a": 7.73, "b": 7.73, "gamma": 60.0}}}, "ground_state": {"method": "r²SCAN", "program": "dft", "energy_above_hull_meV_per_atom": 4, "magnetic_order": "none"}, "notes_on_the_results": {"notes": ["The slab has no gap, because its faces have states of their own or charge passes between them. Moments or a larger reconstruction could open a gap and lower the energy.", "HSE06 was run on a mesh that is coarse for a slab with no gap, so its band edges are less sure.", "The remaining notes are on the crystal's structure and ground state.", "At its size, the gap in r²SCAN is typically 20 to 40% too narrow, by our tests, and can be under half the real one."]}, "run_times": {"this_property": ["The learned potential PET-OMat, first guess at the structure, which DFT may not use (8 atoms): 9 s on 4 vCPUs (Intel Xeon).", "The learned potential PET-OMat, screening and relaxations of candidate slabs, 3 runs (at most 128 atoms): from 30 s (1 face) to 2.4 min (9 faces) on 16 vCPUs, summing to 3.6 min.", "r²SCAN single point, 11 runs (cell with vacuum): from 14 s (32 atoms, 36 k-points) to 56 s (40 atoms, 70 k-points) on 16 vCPUs (AMD EPYC), summing to 5.5 min.", "r²SCAN single point, 9 runs: from 8 s (8 atoms, 252 k-points) to 38 s (8 atoms, 1,190 k-points) on 4 vCPUs, summing to 2.7 min.", "r²SCAN single point (24 atoms, 100 k-points, cell with vacuum): 3 s on one H100 GPU.", "r²SCAN relaxation in a fixed cell (24 atoms, 25 k-points, cell with vacuum, 6 steps): 63 s on 4 vCPUs (Intel Xeon 6975P-C).", "r²SCAN relaxation in a fixed cell, 8 runs (cell with vacuum): from 17 s (24 atoms, 15 k-points, 6 steps) to 53 s (40 atoms, 35 k-points, 6 steps) on 16 vCPUs, summing to 3.7 min.", "r²SCAN single point with band energies (32 atoms, 100 k-points, bands at 24 k-points, cell with vacuum): 56 s on 16 vCPUs (AMD EPYC).", "r²SCAN single point with band energies, 2 runs (8 atoms, bands at 1 k-point): 5 s (108 k-points) and 6 s (5×5×5 k-mesh) on 4 vCPUs (AMD EPYC).", "HSE06 single point with band energies (8 atoms, 5×5×5 k-mesh, bands at 1 k-point): 30 s on 16 vCPUs (Intel Xeon).", "HSE06 single point, 3 runs (cell with vacuum): from 3.1 min (24 atoms, 12 k-points) to 3.4 min (32 atoms, 9 k-points) on 16 vCPUs (AMD EPYC), summing to 9.8 min.", "Together these used 6.7 vCPU-hours and 3 s of an H100.", "These runs were for 3 cuts of its faces together."]}}